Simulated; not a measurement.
{"formula": "EuHgSnS4", "space_group": "Ama2", "property": "band gap", "method": {"name": "HSE06, without phonons or spin–orbit coupling", "program": "our DFT code", "known_error": "In our tests on three rock-salt chalcogenides of divalent europium, HSE06's gap was 1 to 1.5 eV narrower than the measured one, and we have no test on its other compounds."}, "notes": ["Whether the gap is direct is judged in the zone of the magnetic cell, which is twice as large as the crystal's primitive cell and folds its bands.", "With divalent europium this gap depends on the code: VASP's is usually about 0.3 eV narrower than our DFT code's.", "HSE06 with spin–orbit coupling isn't set up here for magnets.", "Spin–orbit coupling, which is left out, may change this gap.", "The remaining notes are on the crystal's structure and ground state.", "r²SCAN can make the volume of a compound of divalent Eu 5% too small.", "r²SCAN puts europium's filled 4f states too high, so the real gap may be much wider than r²SCAN's.", "The ground state's band edges weren't searched for again with spin–orbit coupling, so its gap with that may be too wide. The ground state's two gaps alone don't show whether spin–orbit coupling has inverted the bands.", "r²SCAN+rVV10 can choose the wrong magnetic order, or give one to a crystal that really has none."], "structure": {"cell": {"a": 10.251, "b": 10.302, "c": 6.617}, "sites": [["Eu", "4a", 0, 0, 0], ["Hg", "4b", 0.25, 0.176, 0.4616], ["Sn", "4b", 0.25, 0.2886, 0.9905], ["S", "4b", 0.25, 0.0832, 0.8024], ["S", "4b", 0.25, 0.4468, 0.7313], ["S", "8c", 0.0678, 0.2663, 0.2198]], "relaxed_in": "r²SCAN+rVV10", "starting_structure": "a calculated one from the Open Quantum Materials Database"}, "values": {"band_gap_eV": 1.59, "gap_type": "direct", "least_direct_gap_eV": 1.59, "band_gap_with_spin_orbit_eV": null}, "measured": ["Measured: band gap 2.14 eV (UV-vis-NIR diffuse reflectance)."], "ground_state": {"method": "r²SCAN+rVV10", "program": "our DFT code", "energy_above_hull_meV_per_atom": 62, "band_gap_eV": 0.19, "band_gap_with_spin_orbit_eV": 0.07, "magnetic_order": "antiferromagnetic"}, "run_times": {"this_property": ["Our DFT code, HSE06 single point with band energies (28 atoms, 12 k-points, bands at 11 k-points, spin-polarised): 3.5 min on 32 vCPUs (AMD EPYC)."]}}